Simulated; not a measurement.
{"formula": "La2Cu3Ga4Sn", "space_group": "P-4m2", "property": "orbital make-up of the electronic states", "method": {"name": "r²SCAN, with Löwdin's projections of the states", "program": "our DFT code", "known_error": "In our tests on 61 crystals, our DFT code and VASP agreed within 0.05 eV on a centre and 1 point on a share nine times in ten, but another choice of orbitals often changes a share by 10 to 60% of itself, and typically moves a centre by 0.1 eV, or by 0.3 for an early metal's d and 0.7 for a metal's p."}, "notes": ["Our DFT code projects the states on free atoms' orbitals, made orthogonal by Löwdin's method, and our own script averages over energy, so counts and shares are approximate.", "A shell's centre is the mean energy of the middle 80% of its filled states, over all its element's atoms, and its marks are the means around their 10% and 90% points. Its count includes its share of the bonds, so a formally empty shell has one too.", "Energies are from the Fermi level, and states are counted down to −12 eV, or −17 for La 5d, Ga 4s, Ga 4p, Sn 5s and Sn 5p. A shell may have gaps between its marks, so its centre is a mean and needn't be a level. Weight in a distant band can pull a mark far out, and the centre too.", "Densities of states are of both spins, and are converged to about 5%, except beside narrow peaks and in dips. Those at the Fermi level are averaged over about 0.1 eV, so beside a steep edge they take in its tail.", "The rest of the states lies in shells that aren't named, such as most elements' outer s, or in no orbital, as between the atoms. Most metals' empty p shells aren't projected on, so their neighbours' counts and shares take in part of that weight.", "The d shell of La is wide enough to take in part of the neighbours' states, so its weight in the filled states and at the Fermi level can be too high.", "The f shell of La is empty in the free atom, so its count is mixed in from other states, and its weight in the filled states and at the Fermi level depends much on the projection.", "These states are calculated without spin–orbit coupling, which would split Sn 5p."], "structure": {"cell": {"a": 4.283, "c": 10.595}, "sites": [["La", "2g", 0, 0.5, 0.2647], ["Cu", "1a", 0, 0, 0], ["Cu", "2g", 0, 0.5, 0.6197], ["Ga", "1c", 0.5, 0.5, 0.5], ["Ga", "1d", 0, 0, 0.5], ["Ga", "2g", 0, 0.5, 0.8459], ["Sn", "1b", 0.5, 0.5, 0]], "relaxed_in": "r²SCAN", "starting_structure": "a calculated one from the Alexandria database"}, "values": {"filled_shells": {"La 5d": {"electrons_per_atom": 2.3, "centre_eV": -2.35, "lower_mark_eV": -6.9, "upper_mark_eV": -0.3}, "La 4f": {"electrons_per_atom": 0.2, "centre_eV": -1.73, "lower_mark_eV": -4.8, "upper_mark_eV": -0.2}, "Cu 3d": {"electrons_per_atom": 9.7, "centre_eV": -3.28, "lower_mark_eV": -4.0, "upper_mark_eV": -2.4}, "Ga 4s": {"electrons_per_atom": 1.2, "centre_eV": -6.4, "lower_mark_eV": -9.1, "upper_mark_eV": -2.1}, "Ga 4p": {"electrons_per_atom": 2.3, "centre_eV": -2.74, "lower_mark_eV": -6.9, "upper_mark_eV": -0.6}, "Sn 5s": {"electrons_per_atom": 1.2, "centre_eV": -8.18, "lower_mark_eV": -10.3, "upper_mark_eV": -3.6}, "Sn 5p": {"electrons_per_atom": 2.7, "centre_eV": -3.75, "lower_mark_eV": -7.5, "upper_mark_eV": -1.1}}, "states_at_the_fermi_level_per_eV_per_atom": 0.37, "mean_states_per_eV_per_atom_in_ranges_from_the_fermi_level": {"−1.5 to 0 eV": 0.51, "−0.3 to 0 eV": 0.38, "0 to 0.3 eV": 0.35, "0 to 1.5 eV": 0.33}, "shares_at_the_fermi_level_percent": {"La 5d": 37, "Ga 4p": 34, "Cu 3d": 9, "Sn 5p": 5, "La 4f": 4, "Ga 4s": 4, "Sn 5s": 1, "the rest": 7}, "states_at_the_fermi_level_per_eV_per_atom_of_its_element": {"La 5d": 0.67, "La 4f": 0.08, "Cu 3d": 0.11, "Ga 4s": 0.034, "Ga 4p": 0.31, "Sn 5s": 0.027, "Sn 5p": 0.17}}, "ground_state": {"method": "r²SCAN", "program": "our DFT code", "energy_above_hull_meV_per_atom": 41, "magnetic_order": "none"}, "notes_on_the_results": {"notes": ["Within 1.5 eV of the Fermi level the density of states, per eV and atom and averaged over about 0.1 eV, is highest (0.62) at −0.80 eV. Within 1.5 eV of the Fermi level it is lowest (0.21) at +0.95 eV."]}, "run_times": {"this_property": ["Our DFT code, r²SCAN single point with density of states (10 atoms, 256 k-points, 1,575-point k-mesh for the density of states): 29 s on 16 vCPUs (AMD EPYC)."]}}